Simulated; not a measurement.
{"material": "amorphous Mg₃₅Si₃₀B₂₇Al₈ oxynitride with 20% N", "nominal_atomic_percent": {"Al": 3.42, "B": 11.53, "Mg": 14.95, "N": 11.46, "O": 45.83, "Si": 12.82}, "how_its_cells_were_made": "The learned potential PET-MAD-S 1.6 cooled 6 melts of about 101 atoms (starting temperature 3400 to 4100 K) at 94 to 110 K/ps, with its pressure corrected to DFT's, to 45% of their starting temperature, and then to 300 K in a few ps. VASP, in r²SCAN+rVV10 without spin, then relaxed each glass's atoms and volume at 0 K. Springs kept the hot anions from pairing. So fast a quench leaves more disorder than a real glass has, and the composition may really crystallise or unmix.", "cell": "Number 3 of 6. One cell's values scatter about the glass's.", "atoms_in_the_cell": {"Al": 3, "B": 11, "Mg": 15, "N": 12, "O": 44, "Si": 13}, "structure": {"method": "A learned potential's quench, last relaxed in r²SCAN+rVV10 by our DFT code.", "cubic_cell_side_angstrom": 10.351, "positions_angstrom": {"Al": [[1.49, 2.41, 7.5], [8.69, 5.36, 9.81], [1.53, 4.78, 0.47]], "B": [[6.04, 2.19, 2.37], [6.93, 3.27, 0.13], [4.48, 5.66, 6.42], [2.93, 8.59, 3.41], [6.1, 0.1, 5.98], [4.09, 5.23, 0.95], [9.1, 5.63, 7.01], [2.14, 2.0, 5.03], [7.5, 4.17, 5.86], [10.01, 5.64, 2.24], [9.66, 9.47, 2.99]], "Mg": [[6.68, 7.55, 7.46], [9.3, 1.87, 10.01], [7.67, 6.48, 4.29], [5.3, 3.0, 5.59], [4.09, 3.82, 8.81], [5.61, 4.7, 3.08], [4.87, 9.42, 8.67], [4.51, 0.65, 3.69], [9.68, 8.26, 7.39], [1.11, 10.13, 5.03], [2.45, 5.77, 3.3], [0.99, 1.38, 2.32], [9.34, 1.52, 5.07], [4.17, 8.52, 5.85], [0.16, 9.26, 0.21]], "N": [[1.18, 4.55, 4.52], [8.88, 4.77, 5.92], [7.11, 3.14, 6.74], [6.99, 3.16, 1.59], [5.81, 0.86, 2.05], [8.09, 3.59, 9.64], [1.62, 0.47, 0.5], [3.53, 7.4, 2.98], [1.69, 4.24, 7.34], [1.03, 1.67, 5.89], [5.83, 8.39, 1.42], [9.44, 5.97, 3.46]], "O": [[9.8, 9.47, 5.88], [3.17, 9.05, 7.81], [7.88, 7.72, 5.82], [3.13, 2.93, 5.53], [5.24, 9.04, 4.1], [5.41, 2.75, 3.47], [6.68, 4.63, 4.88], [3.2, 5.03, 10.23], [7.47, 0.15, 5.5], [0.97, 5.76, 1.82], [2.93, 9.68, 2.46], [0.31, 5.29, 9.5], [7.72, 6.6, 0.21], [5.75, 9.48, 6.88], [9.25, 4.74, 1.37], [2.9, 2.17, 8.77], [8.08, 8.87, 8.22], [6.09, 6.55, 3.27], [10.33, 8.85, 2.04], [6.41, 10.19, 9.8], [3.79, 4.77, 2.18], [0.61, 8.67, 8.72], [3.41, 5.54, 5.45], [9.08, 3.29, 3.76], [5.35, 5.73, 0.66], [5.21, 1.02, 5.57], [10.33, 6.36, 7.08], [2.4, 1.42, 3.83], [2.45, 8.31, 0.04], [8.27, 5.87, 8.07], [10.13, 0.33, 3.57], [8.98, 10.33, 10.25], [2.27, 6.68, 8.28], [8.52, 8.92, 3.6], [4.21, 10.16, 0.16], [5.66, 7.64, 9.16], [7.9, 1.28, 8.39], [0.49, 2.01, 8.9], [9.6, 2.14, 1.55], [4.72, 4.53, 7.14], [2.51, 8.88, 4.69], [5.09, 6.85, 6.47], [1.63, 3.06, 0.71], [5.91, 2.89, 9.52]], "Si": [[7.88, 10.14, 9.12], [2.29, 4.37, 5.74], [9.88, 4.72, 4.48], [2.17, 8.24, 8.75], [5.17, 7.84, 2.97], [7.25, 2.79, 8.32], [8.69, 3.31, 2.11], [1.78, 1.87, 9.95], [8.36, 9.13, 5.2], [6.18, 7.12, 0.25], [1.09, 5.61, 8.05], [5.7, 10.02, 0.94], [2.81, 9.7, 0.84]]}}, "density": {"method": "The volume that VASP's r²SCAN+rVV10 gave after the learned potential's quench.", "known_error": "It was 4% from the measured density (root mean square) in 45 oxide glasses and dense films.", "g_per_cm3": 2.7}, "thermal_conductivity": {"method": "Calculated by the harmonic theory of Allen and Feldman, in r²SCAN+rVV10 without spin, by our plane-wave PAW DFT code. That relaxed the cell's atoms again at its volume, to 0.003 eV/Å, and found its force constants by perturbation theory, at 500 eV and Γ. They were interpolated to 4×4×4 wavevectors, with the long-ranged forces of the Born charges. A mode's diffusivity sums its couplings to the others by the heat flux, and we gave that sum's delta function a Gaussian's standard deviation of 1.6 meV, which is four spacings of the lower half of the modes. The modes have Bose–Einstein statistics, and the structure is frozen at every temperature. Anharmonicity, the long free paths of sound waves, any electrons' heat and a film's interfaces are left out.", "known_error": "It usually reads low, and it failed its check on films. For about 55 bulk oxide glasses at room temperature, it gave a median 0.8 of the measured value, and 0.65 to 1.1 for eight in ten. About a quarter of those were measured as diffusivities, which we multiplied by our own heat capacities. For 19 oxide and nitride films the median was 0.8 too, but that range was 0.5 to 1.6, and it predicted the changes between one laboratory's films no better than assuming none. In–Zn and In–Ga–Zn oxides read 0.45 to 0.75, and no oxide of Hf or Zr could be checked. Other temperatures are nearly unchecked, and the cold values can be much lower still, as Si₃N₄'s was at 100 K.", "at_300_k_w_per_m_k": 1.01, "along_x_y_and_z_at_300_k_w_per_m_k": [0.976, 0.939, 1.11], "by_temperature_w_per_m_k": {"100 K": 0.467, "150 K": 0.682, "200 K": 0.831, "250 K": 0.934, "300 K": 1.01, "400 K": 1.1, "500 K": 1.16, "600 K": 1.2}}, "dielectric_response": {"method": "Perturbation theory in r²SCAN+rVV10 by our DFT code, on a shifted 2×2×2 mesh, with the ions' part from the harmonic modes at Γ. One soft mode can dominate that part in a cell.", "known_error": "These weren't themselves checked against measurements. In 356 oxide cells both constants were a median 2% above those of a method in VASP, whose static constant erred by about 25% against measured oxides. That one was 1.6 to 1.8 times too high for five of nine films with much La or Zr, and only 0.4 to 0.6 of the four highest measured constants, those of Nb₂O₅, SrTa₂O₆, LaLuO₃ and a bismuth borate.", "electronic_dielectric_constant": 2.8, "static_dielectric_constant": 7.27, "mean_born_charges_e": {"Al": 2.76, "B": 2.03, "Mg": 2.08, "N": -2.04, "O": -1.75, "Si": 3.06}}, "run_times": ["r²SCAN+rVV10 relaxation, perturbation theory with a field and Allen–Feldman sums in our DFT code (98 atoms): 370 s on 16 vCPUs (AMD EPYC)."]}